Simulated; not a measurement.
{"formula": "CdZnSe2", "space_group": "I-42d", "property": "point defect", "of": {"defect": "Zn vacancy"}, "method": {"name": "HSE06 supercell at one k-point, with the atoms held where r²SCAN+rVV10 left them after a search in PBEsol, and corrected for its size", "program": "VASP 6.6.1, with our DFT code for the band gap and the permittivities, and pydefect 0.10.1 for the correction", "known_error": "This sort of defect wasn't checked systematically, but donors' levels deeper than 0.1 eV were 0.3 eV from measured ones on average, and anion vacancies' 0.5 eV; it binds localised holes less deeply than our study in r²SCAN, by up to 2 eV in the widest gaps."}, "notes": ["Charges from +4 to −2 were calculated, in a supercell of 48 atoms whose images lie 11.0 Å apart. There, at one mean-value k-point, away from Γ, VASP relaxed 31 defect structures with PBEsol, and then, with r²SCAN+rVV10, the best at each charge that the defect held. A relaxation stops, often at its first step in the second functional, once it is predicted to gain under 4 meV more in the first or 8 meV in the second, and that gain is counted. One that runs out of steps may have up to 50 meV left. The size correction (after Kumagai and Oba) uses a static permittivity of 9.7.", "VASP then ran HSE06 on six of the defect's structures and on the perfect cell, with the atoms held. Those are the states that were stable in r²SCAN or might become so, and the hybrid hasn't tested any other charge. The valence-band top is the perfect cell's highest level, moved by r²SCAN's step from its k-point to the true top, and the gap of 1.9 eV is HSE06's by our DFT code.", "At a charge of 0 or above, the vacancy's holes can bond the anions around it in many ways. So further starting structures brought those anions together, or moved one towards the empty site. The most promising new structures, if any, were also relaxed in r²SCAN+rVV10, and count where it finds them clearly lower. A still lower one isn't ruled out.", "Only the nearest neighbours are listed, so longer bonds may be left out.", "The remaining notes are on the crystal's structure and ground state.", "The gap in r²SCAN+rVV10 is typically 20 to 30% too narrow, by our tests."], "caution": "Some of these results are doubtful; see the notes after them.", "structure": {"cell": {"a": 5.895, "c": 11.604}, "sites": [["Cd", "4a", 0, 0, 0], ["Zn", "4b", 0, 0, 0.5], ["Se", "8d", 0.278, 0.25, 0.125]], "relaxed_in": "r²SCAN+rVV10", "starting_structure": "a calculated one from the Alexandria database"}, "values": {"host_band_gap_eV": 1.9, "stable_charges": [2, 0, -1, -2], "further_charges_may_be_stable": true, "transition_levels": [{"charges": "+2/0", "above_valence_band_eV": 0.38, "below_conduction_band_eV": 1.52}, {"charges": "0/-1", "above_valence_band_eV": 0.72, "below_conduction_band_eV": 1.18}, {"charges": "-1/-2", "above_valence_band_eV": 0.74, "below_conduction_band_eV": 1.16}]}, "ground_state": {"method": "r²SCAN+rVV10", "program": "our DFT code", "energy_above_hull_meV_per_atom": 4, "magnetic_order": "none"}, "notes_on_the_results": {"notes": ["As the Fermi level rises through the gap, the defect's charge goes from +2 to 0, then −1, then −2. (+2/0) lies 0.38 eV above the valence-band top and 1.52 eV below the conduction-band bottom. It takes more than one electron at once, and there the charge +1 lies at most 0.38 eV higher (which is what a free hole adds to the charge of 0), so the size of any negative U isn't known. (0/−1) lies 0.72 eV above the valence-band top and 1.18 eV below the conduction-band bottom. (−1/−2) lies 0.74 eV above the valence-band top and 1.16 eV below the conduction-band bottom.", "Counting from the valence-band top, the study from r²SCAN+rVV10's energies, in the same gap, has (+2/−1) unsettled at 0.25 eV; (−1/−2) at 0.89 eV. That study's energy at a charge of −1 isn't plain r²SCAN's, whose self-interaction tends to spread a carrier. The trapped hole's energy is taken from its orbital, as calculated in the same structure without that carrier.", "At a charge of −2, its 4 nearest Se (at first 2.45 Å away) move about 0.15 Å inwards. At a charge of −1, with one unpaired electron and 44% of the atoms' spin on two Se, its 4 nearest Se (at first 2.45 Å away) move about 0.15 Å inwards. At a charge of 0, its 4 nearest Se (at first 2.45 Å away) move by 0.1 to 0.5 Å inwards, and two Se have formed a bond of 2.42 Å. At a charge of +2, one Se atom nearby moves 1.9 Å towards the site, and then has 2 Se at 2.40 Å.", "At a charge of −1 a carrier has a wide orbital, which in so small a cell gains up to 0.11 eV too much by exchange with itself, so it may be bound that much less. With self-interaction taken out, the study in r²SCAN traps a hole 0.89 eV from the valence-band top, at a charge of −1. Methods can differ by half an eV or more on such a carrier, even on one structure.", "The charge −1 is stable by only 0.01 eV, which is within this method's error, so it may not be stable at all."]}, "run_times": {"this_property": ["Our DFT code, r²SCAN single point, 2 runs (8 atoms): 6 s (75 k-points) and 8 s (200 k-points) on 4 vCPUs (AMD EPYC).", "Our DFT code, r²SCAN single point with band energies, 3 runs (8 atoms): from 6 s (75 k-points, bands at 3 k-points) to 10 s (5×5×5 k-mesh, bands at 4 k-points) on 4 vCPUs (AMD EPYC), summing to 26 s.", "Our DFT code, HSE06 single point (8 atoms, 75 k-points): 26 s on 16 vCPUs (AMD EPYC).", "Our DFT code, r²SCAN DFPT Γ-point phonons, permittivity and Born charges with their ground state (8 atoms, 147 k-points, further k-points of its own for the field's response): 54 s on 16 vCPUs (AMD EPYC).", "pydefect, finite-size charge corrections, 43 runs: 2 to 3 s each on 4 vCPUs (AMD EPYC), summing to 94 s.", "Its runs, timed or not, include those on the perfect crystal, and the semilocal search for the defect's structures."]}}